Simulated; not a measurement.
{"formula": "HfNb", "space_group": "P2_1/m", "property": "optical response and colour of a metal", "method": {"name": "r²SCAN", "program": "dft", "known_error": "In our tests on 21 metals, its reflectance near 633 nm missed the measured one by 4 percentage points in the median, but by 19 to 28 in copper, TiN and AuAl₂, and in an earlier test by 38 in VN."}, "notes": ["The spectrum is that of independent particles, without local fields or spin–orbit coupling. The free electrons' damping isn't calculated, but taken as 0.1 eV. The transitions between bands are smeared by 0.1 eV, and their lifetimes, which would smooth peaks and dips, are left out.", "A reflectance is a flat surface's at normal incidence, and the colour is that of its mirror reflection in daylight. They and ε are means over polarisations. The film is free-standing and has that mean ε, and the sunlight is AM1.5G. The sphere is far smaller than the wavelength, and a value for a range is a mean over photon energy. The dip is the lowest clear local minimum from 390 to 750 nm, and its place is only rough.", "The lowest plasmon is taken as the first energy at which ε₁ rises through zero with an ε₂ under 2, or under 5 if that zero is sharp. The strongest peak of energy loss can lie far higher. Over 8 eV ε₁ often grazes zero, so the plasmon can be many eV wide, and another zero could have counted. Its energy hasn't been tested against measurement."], "values": {"unscreened_plasma_energy_of_free_electrons_eV": 4.85, "least_unscreened_plasma_energy_over_polarisations_eV": 4.32, "polarisation_of_plasmon_and_onset": "in the direction in which the crystal conducts best", "lowest_plasmon_eV": 13.02, "interband_onset_eV": null, "reflectance_percent": {"450 nm": 47, "550 nm": 52, "633 nm": 63, "650 nm": 65}, "permittivity_at_633_nm": {"ε1": -8.4, "ε2": 15}, "dip_in_reflectance": {"wavelength_nm": 440, "reflectance_percent": 47}, "interband_ε2": {"0.5 eV": 122, "0.75 eV": 74, "1 eV": 52, "1.25 eV": 36, "1.5 eV": 26, "2 eV": 15, "3 eV": 15, "5 eV": 12}, "plasmonic_quality_−ε1/ε2_at_633_nm": 0.54, "colour_CIELAB": {"L*": 78, "a*": 5, "b*": 7, "C*": 9}, "sunlight_absorbed_by_an_opaque_piece_percent": 35, "daylight_through_a_10_nm_film_percent": 30, "width_of_hyperbolic_range_eV": 0.0, "absorption_of_a_small_sphere_in_water_um2_per_um3": {"400 to 700 nm": 17, "700 to 1350 nm": 3.7}, "mean_interband_ε2_from_800_to_2500_nm": 57}, "structure": {"cell": {"a": 3.025, "b": 4.684, "c": 5.799, "beta": 102.59}, "sites": [["Hf", "2e", 0.1632, 0.25, 0.3626], ["Nb", "2e", 0.5738, 0.25, 0.8863]], "relaxed_in": "r²SCAN", "starting_structure": "a calculated one from the Alexandria database"}, "ground_state": {"method": "r²SCAN", "program": "dft", "energy_above_hull_meV_per_atom": 72, "magnetic_order": "none"}, "notes_on_the_results": {"notes": ["The free electrons' plasma energy is 4.85 eV (5.5 perpendicular to the bc plane, 4.7 along b and 4.3 along c). The plasmon is given for light polarised in the direction in which the crystal conducts best. That polarisation's ε₁ first rises through zero at 2.65 eV, but with an ε₂ of 12 that is too damped to count as a plasmon. The lowest zero that is sharp, or has little loss, is the plasmon at 13.02 eV.", "For light polarised in the direction in which the crystal conducts best, the ε₂ of the transitions between bands is already over 1 at 0.3 eV, the lowest energy that is looked at, so no onset is given. A clear window, in which it stays under 1 just above the plasmon, is looked for only where the plasmon lies under 5 eV.", "At 633 nm, by axis, ε is −11 + 12i at 29° from a, −10 + 18i along b and −4.2 + 16i at 17° from c. Depending on the polarisation, the reflectance runs from 56 to 68%, a contrast of 12 points.", "The absorption of a small sphere of it in water has no strong, clear peak between 0.5 and 5 eV, but rises to 45 μm² per μm³ by 5 eV. The sphere's plasmon needs ε₁ near −3.5 and a small ε₂.", "From 2.14 eV to 2.87 eV, ε₁ is negative for one polarisation and positive for another, and that is the widest of several such stretches. But to count as hyperbolic it has to be larger in size than ε₂ in both, and no such range is 0.05 eV wide. Within that stretch it comes nearest at 2.37 eV, where ε is −2.8 + 11i at 26° from a and 3.8 + 15i at 13° from c.", "The remaining notes are on the crystal's structure and ground state.", "Another structure of this formula, one from Alexandria in space group Imma, lies 22 meV per atom below the crystal."]}, "run_times": {"this_property": ["r²SCAN single point with independent-particle optics (4 atoms, 700 k-points, 84 bands, k·p interpolation between the k-points): 2.1 min on 4 vCPUs (Intel Xeon)."]}}